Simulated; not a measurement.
{"formula": "Ca7Pt2Ag2", "space_group": "Imm2", "property": "Bader charges", "method": {"name": "r²SCAN, with Bader's analysis of the density", "program": "our DFT code", "known_error": "In our tests on over 100 crystals, our DFT code's and VASP's mean charges of an element differed by 0.01 e in the median, and by about 0.3 e at most, in perchlorates, where our DFT code's match a calculation with all the electrons."}, "notes": ["Sites are numbered by element in the order of the structure's list, and are given only where an element's atoms differ by 0.05 e or more.", "A Bader charge is not an oxidation state: in a salt it's usually smaller, and in an alloy it also counts how the atoms share the space.", "Our own script averages the atoms' charges, and gives any maximum of the density on a bond between two like atoms of a non-metal or metalloid to those atoms.", "Electrons between the atoms, as in an electride, count as an atom's unless the density has a maximum there.", "The values leave out spin–orbit coupling."], "values": {"mean_charges_e": {"Ca": 1.27, "Pt": -2.62, "Ag": -1.83}, "charges_of_unlike_sites_e": {"Ca1": 1.25, "Ca2": 1.3, "Ca3": 1.24, "Ca4": 1.29, "Ag1": -1.68, "Ag2": -1.99}, "mean_basin_volumes_Å3": {"Ca": 16.7, "Pt": 48.5, "Ag": 47.0}}, "structure": {"cell": {"a": 4.146, "b": 15.579, "c": 9.537}, "sites": [["Ca", "2a", 0, 0, 0], ["Ca", "4d", 0, 0.1217, 0.4108], ["Ca", "4d", 0, 0.3131, 0.6182], ["Ca", "4d", 0, 0.3565, 0.2479], ["Pt", "4d", 0, 0.2391, 0.9173], ["Ag", "2a", 0, 0, 0.6709], ["Ag", "2b", 0, 0.5, 0.7424]], "relaxed_in": "r²SCAN", "starting_structure": "a calculated one from the Alexandria database"}, "ground_state": {"method": "r²SCAN", "program": "our DFT code", "energy_above_hull_meV_per_atom": 45, "magnetic_order": "none"}, "run_times": {"this_property": ["Our DFT code, r²SCAN single point with Bader charges (11 atoms, 288 k-points): 48 s on 4 vCPUs (AMD EPYC)."]}}